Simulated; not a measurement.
{"formula": "Ca8Ag2Bi", "space_group": "C2/m", "property": "vacancy", "of": {"defect": "Ca vacancy", "charge": 0}, "method": {"name": "r²SCAN supercell, relaxed in a fixed cell", "program": "dft", "known_error": "In 25 pure metals the vacancy's energy was 0.3 eV from the measured one on average and up to 1.1 eV off; no alloy or metallic compound was checked, and of magnetic compounds only two oxides, whose O vacancies were 0.3 and 0.9 eV too high."}, "notes": ["An element's sites are numbered in the order in which the structure lists them.", "The values leave out spin–orbit coupling."], "structure": {"cell": {"a": 9.449, "b": 14.168, "c": 5.746, "beta": 104.97}, "sites": [["Ca", "4g", 0, 0.2375, 0], ["Ca", "4i", 0.3803, 0, 0.1941], ["Ca", "8j", 0.2013, 0.1307, 0.5913], ["Ag", "4h", 0, 0.3135, 0.5], ["Bi", "2a", 0, 0, 0]], "relaxed_in": "r²SCAN", "starting_structure": "a calculated one from the Alexandria database"}, "values": {"formation_energy_with_its_atom_put_in_its_element_eV": null, "element_as": null, "change_of_net_moment_muB": null}, "ground_state": {"method": "r²SCAN", "program": "dft", "energy_above_hull_meV_per_atom": 105, "magnetic_order": "none"}, "notes_on_the_results": {"notes": ["Its energy isn't settled. Of the 41 atoms over 5.2 Å away, it moves 19 by more than the 0.5 Å that is allowed. The largest such move is Ca's 1.04 Å, so the supercell may be too small for it, or the crystal unstable. The crystal itself has a lower form, into which the defect lets it relax. With the atom put back, the supercell of 55 atoms relaxes to 14 meV per atom under the crystal, or 0.76 eV in all. There Ca has moved furthest, by 1.03 Å, and to within 0.1 Å the space group is P-1. In a supercell of 55 atoms that repeats every 12.3 Å, the calculation gave −0.04 eV for the vacancy on Ca3, against fcc Ca (space group Fm-3m). The vacancy is set against the supercell relaxed without it, which lies 0.76 eV under the undistorted crystal. The cell's net moment changed by 2.21 μB. A lone vacancy's energy in this crystal may be very different, so nothing here counts as a value. A learned potential (PET-OMat) finds the crystal itself ready to distort, as DFT does, so DFT started from the undistorted crystal. Other minima weren't looked for, and one may be lower."]}, "run_times": {"this_property": ["The learned potential PET-OMat, relaxations of a supercell with a vacancy (54 atoms, 3 defect positions): 72 s on 16 vCPUs (AMD EPYC).", "r²SCAN relaxation in a fixed cell, 7 runs (8 k-points): from 75 s (54 atoms, 9 steps) to 9.3 min (54 atoms, spin-polarised, 5 steps) on 16 vCPUs, summing to 29 min.", "r²SCAN single point, 13 runs: from 67 s (11 atoms, 400 k-points) to 37 min (54 atoms, 80 k-points, spin-polarised) on 16 vCPUs, summing to 2.0 h.", "r²SCAN single point (11 atoms, 40 k-points): 13 s on 4 vCPUs (Intel Xeon).", "Together these used 39 vCPU-hours.", "Its runs, timed or not, include those on the perfect crystal, but not any shared ones behind its element's energy."]}}